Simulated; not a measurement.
{"formula": "Ti2VSb", "space_group": "Ama2", "property": "altermagnetism and spin splitting", "method": {"name": "r²SCAN", "program": "dft", "known_error": "Its classing of a given order agreed with a second analysis for all 137 antiferromagnets in our tests, so it is as sure as the calculated order and structure."}, "notes": ["In the calculated order, spins are opposed in half of the V–V pairs at 3.13 Å. The real crystal's pattern can be another.", "The values leave out spin–orbit coupling.", "The remaining notes are on the crystal's structure and ground state.", "r²SCAN can give a metal moments that are too large, or that the real one lacks, and can choose the wrong order."], "caution": "The crystal's structure or ground state is in some doubt; see the notes after the results.", "values": {"is_altermagnet": false, "largest_spin_moment_within_a_sphere_μB": 1.47, "best_other_order_less_best_altermagnet_meV_per_magnetic_atom": -64}, "structure": {"cell": {"a": 5.102, "b": 7.31, "c": 7.261}, "sites": [["Ti", "4a", 0, 0, 0], ["Ti", "4b", 0.25, 0.1213, 0.3739], ["V", "4b", 0.25, 0.376, 0.1245], ["Sb", "4b", 0.25, 0.2486, 0.7488]], "relaxed_in": "r²SCAN", "starting_structure": "a calculated one from the Open Quantum Materials Database"}, "ground_state": {"method": "r²SCAN", "program": "dft", "energy_above_hull_meV_per_atom": 47, "magnetic_order": "antiferromagnetic"}, "notes_on_the_results": {"notes": ["It isn't an altermagnet, since a translation takes one spin's atoms to the other's, which makes the two spins' bands the same at every k-point. Of the orders that were searched, the best altermagnet lies 64 meV per V higher. That compares the best order of each sort on the structure and k-points of the search's rougher runs, and so leaves out what each gains by relaxing.", "The remaining notes are on the crystal's structure and ground state.", "In its magnetic order, a distortion shifts atoms by up to 0.04 Å, which is averaged out in the structure that is given."]}}